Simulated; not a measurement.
{"formula": "In2AlSb3", "space_group": "I-4m2", "property": "second-order optical susceptibility", "method": {"name": "r²SCAN perturbation theory to third order, for the electrons at low frequency with the ions held, on the structure from r²SCAN+rVV10", "program": "The DFT code, with our own scripts for the figures over directions", "known_error": "The error of these figures isn't known, since our tests against measurement counted no such run."}, "notes": ["The response has local fields but no excitons, and keeps r²SCAN's own gap, which is about 0.7 eV on its k-mesh, though a mesh can miss the band edges.", "The values leave out spin–orbit coupling.", "The remaining notes are on the crystal's structure and ground state.", "Without spin–orbit coupling, a narrow gap in r²SCAN+rVV10 of a compound of Sb, Te, Hg or Tl can be too wide as well as too narrow.", "With spin–orbit coupling a gap in r²SCAN+rVV10 is usually too narrow, so it needn't be nearer the real one than the gap without."], "caution": "Some of these results are doubtful; see the notes after them.", "structure": {"cell": {"a": 4.519, "c": 19.214}, "sites": [["In", "4e", 0, 0, 0.3365], ["Al", "2a", 0, 0, 0], ["Sb", "2c", 0, 0.5, 0.25], ["Sb", "4f", 0, 0.5, 0.5762]], "relaxed_in": "r²SCAN+rVV10", "starting_structure": "a calculated one, made by putting other elements into a structure from the Materials Project or the Crystallography Open Database and relaxing it with the learned potential PET-OMat"}, "values": {"powder_d_pm_per_V": null, "largest_d_with_pump_and_harmonic_polarised_alike_pm_per_V": null}, "ground_state": {"method": "r²SCAN+rVV10", "program": "dft", "energy_above_hull_meV_per_atom": 8, "magnetic_order": "none"}, "notes_on_the_results": {"notes": ["This run failed a check, so its figures are only in these notes, as calculated, and aren't given as values. In r²SCAN+rVV10 the least direct gap is only 0.69 eV, which is too small for us to rely on a response of third order.", "d = χ⁽²⁾/2 in pm/V, with x, y and z along a, b and c: d₃₁ = +199, and symmetry gives the rest.", "Kurtz and Perry's root mean square over orientations, as for a powder, is 168 pm/V. With the pump and its harmonic polarised alike, d reaches 230 pm/V, at θ = 55° from z and φ = 0° from x.", "The electrons' refractive index at low frequency is 3.578 for light polarised across c and 3.573 along it. Miller's ratio, the powder's d over the cube of the mean susceptibility of 11.8, is 0.103 pm/V. The run bounds its own numerical error at 0.53 pm/V in an entry of d."]}, "run_times": {"this_property": ["r²SCAN DFPT Raman tensors and χ⁽²⁾ with their ground state (6 atoms, 5×5×5 k-mesh, 9×9×9 k-mesh for the density and further k-points of its own for the field's response): 9.0 min on 16 vCPUs (AMD EPYC)."]}}